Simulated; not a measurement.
{"subject": "a clean grain boundary", "material": "Nb (bcc)", "boundary": "Σ19 (532)[-111] symmetric tilt boundary", "method": "Plane-wave PAW DFT in our DFT code, at 0 K, without vibrations or spin–orbit coupling. The cell is a periodic bicrystal of 48 atoms, with two equivalent boundaries about 13 Å apart. r²SCAN relaxed its atoms (to 0.01 eV/Å, from a shaken start in place of the program's test for saddles) and its third vector, with the other two held at r²SCAN's bulk lattice. The boundary's energy is the bicrystal's excess over the perfect crystal, on the same k-points in the plane. The work of separation is the energy to part one boundary into two faces in the same repeat, so it has no plastic work and no larger reconstruction. The faces are as the cut leaves them, and may keep part of the boundary. r²SCAN relaxed the faces on a coarser mesh, and their energy is on the bicrystal's. The values in PBEsol and RPBE are single points on r²SCAN's structures, scaled evenly to each method's own bulk volume. The bicrystal's mesh has 96 k-points, a Gaussian smearing of 0.15 eV is extrapolated to none, and the smooth cutoff's middle is 450 eV in r²SCAN, 450 eV in PBEsol and 450 eV in RPBE. The search for lower electronic states was on for these energies.", "search": "Potentials only proposed the structures. 1,521 trials, many with annealing, varied the grains' slide and the boundary's number of atoms, in repeats of up to 2 coincidence cells. Most ran on the learned potential NEP89, and the learned potential PET-MAD ranked the best. The first two searches, which were independent, ended on the same energy. r²SCAN relaxed 4 candidates, and this is the lowest that ended soundly, or the simplest within 0.003 J/m² plus 0.7% of it. The cut is the weakest that the potential found among 31 flat and wavy ones, with the two weakest compared in r²SCAN.", "lab_check": "This sort missed its lab check, of clean boundaries in metals. The median of three of our higher-energy boundaries stood for a polycrystal. The energies were measured hot, and ours are at 0 K. Works of separation are unchecked.", "our_tests": "These are of samples from all our crystals. Of 62 boundaries searched again, about three times as long and from other seeds, 4 fell by 3 to 5% in energy and no other by over 1%. In 30, grains 1.7 times as thick changed the energy by 1.3% on average (at most 6.5%), and the excess volume by 0.03 Å (10% of its mean). Relaxing 13 again, with no symmetry and the program's own tolerances and test for saddles, left 12 within 0.5%, while one grain of the other transformed. On six, VASP's r²SCAN was within 3% of our DFT code's in the work of separation, and in the energy within 4%, or 0.003 J/m² for a twin of 0.02.", "doubts": ["Some of these results are doubtful; see the notes after them."], "geometry": {"relation": "The upper grain is the lower one turned by 180° about the boundary's normal.", "disorientation_deg": 46.8, "lower_grain's_directions": {"x": "[-111]", "y": "[1-78]"}, "r²SCAN_lattice_constants_A": [3.303, 3.303, 3.303], "in_series": ["symmetric tilt about [-111], at 46.8° (the tilt angle, which is 0° on (110))"]}, "boundary_energy_J_m2": {"r²SCAN": 0.8, "PBEsol": 0.879, "RPBE": 0.789}, "work_of_separation_J_m2": {"r²SCAN": 4.09, "PBEsol": 4.27, "RPBE": 3.52}, "agreement": "The methods agree on the sign of the boundary's energy, and span 11% of r²SCAN's value. The methods agree on the sign of the work of separation, and span 18% of r²SCAN's value.", "r²SCAN_plain_faces": {"about": "r²SCAN relaxed the perfect crystal's slab, 14 Å thick or more and in its smallest repeat, at the flat cut on this plane that the potential found weakest. Where the grains' planes differ, it's the mean of their two slabs. The work to those faces is the work of that cleaving less the boundary's energy.", "work_of_cleaving_the_perfect_crystal_J_m2": 4.94, "work_of_separation_to_those_faces_J_m2": 4.14}, "r²SCAN_form": {"about": "A bond joins atoms within 3.99 Å. An atom is disturbed if its nearest shells, of twelve or more atoms, lie, as a root mean square, over a tenth of the shortest bond from their places in either grain. A hole's radius is the distance from its middle to the nearest nucleus. Counts are for one boundary.", "excess_volume_A3_per_A2": 0.07, "repeat_in_coincidence_cells": 1, "repeat's_area_A2": 33.6, "the_boundary's_plane_is": "no mirror or glide plane", "disturbed_atoms_per_nm2": 29.7, "net_bonds_missing_per_nm2": 0.0, "bonds_cut_in_separation_per_nm2": 59.5, "shortest_distances_A": {"bicrystal": {"Nb–Nb": 2.56}, "bulk": {"Nb–Nb": 2.86}}, "roomiest_hole's_radius_A": {"bicrystal": 2.01, "bulk": 1.85}}, "r²SCAN_sites": {"about": "The 12 most disturbed of the boundary's unlike sites, and then the bulk's.", "columns": ["element", "height_over_the_boundary_A", "in_each_repeat", "bonds", "shortest_bond_A", "mean_bond_A", "voronoi_volume_A3", "bader_charge_e"], "rows": [["Nb", -0.1, 1, 13, 2.56, 3.0, 17.3, -0.15], ["Nb", -0.39, 1, 15, 2.77, 3.19, 19.8, 0.1], ["Nb", -0.27, 1, 14, 2.79, 3.06, 18.3, 0.02], ["Nb", 2.31, 1, 13, 2.58, 3.0, 17.2, -0.1], ["Nb", -1.71, 1, 14, 2.73, 3.09, 18.6, 0.0], ["Nb", -1.58, 1, 14, 2.75, 3.05, 18.0, 0.03], ["Nb", 2.62, 1, 15, 2.76, 3.17, 19.5, 0.08], ["Nb", 1.15, 1, 14, 2.81, 3.1, 18.4, -0.04], ["Nb", 1.13, 1, 14, 2.78, 3.05, 17.6, -0.03], ["Nb", -2.52, 1, 14, 2.56, 3.06, 17.9, -0.01], ["Nb", 4.71, 1, 14, 2.58, 3.06, 17.8, 0.0], ["Nb", 2.48, 1, 14, 2.79, 3.04, 17.9, 0.03], ["Nb", "bulk", null, 14, 2.86, 3.05, 18.0, 0.0]]}, "r²SCAN_other_forms": [{"repeat_in_coincidence_cells": 1, "boundary_energy_J_m2": 0.862, "excess_volume_A3_per_A2": 0.08}], "r²SCAN_structure": {"about": "The relaxed bicrystal, in Cartesian Å. One boundary lies at z = 12.93, and the other at about 0.", "cell": [[2.861, 0.0, 0.0], [-0.954, 11.757, 0.0], [0.0, 0.0, 25.861]], "atoms": ["Nb 0.72 5.17 1.13", "Nb 0.69 0.62 1.15", "Nb -0.13 7.62 2.31", "Nb -0.22 2.92 2.48", "Nb 1.63 10.13 2.62", "Nb 1.68 5.35 3.77", "Nb 1.68 0.72 3.90", "Nb 0.76 7.96 4.71", "Nb 0.74 3.13 5.20", "Nb -0.25 10.43 5.56", "Nb -0.22 5.68 6.33", "Nb 2.65 0.98 6.73", "Nb 1.68 8.28 7.27", "Nb 1.67 3.42 7.86", "Nb 0.70 10.71 8.39", "Nb 0.70 6.02 8.82", "Nb 0.74 1.29 9.56", "Nb -0.25 8.61 9.90", "Nb -0.30 3.74 10.41", "Nb 1.79 11.05 11.22", "Nb 1.76 6.43 11.35", "Nb 1.55 1.66 12.54", "Nb 0.35 8.85 12.66", "Nb 0.43 4.18 12.83", "Nb 1.18 6.58 14.06", "Nb 1.21 11.14 14.08", "Nb 2.04 4.14 15.24", "Nb 2.12 8.84 15.42", "Nb 0.28 1.63 15.55", "Nb 0.22 6.41 16.70", "Nb 0.23 11.04 16.83", "Nb 1.15 3.80 17.64", "Nb 1.17 8.62 18.13", "Nb 2.16 1.33 18.49", "Nb 2.13 6.08 19.26", "Nb -0.74 10.77 19.66", "Nb 0.23 3.48 20.20", "Nb 0.24 8.34 20.79", "Nb 1.20 1.04 21.32", "Nb 1.21 5.73 21.75", "Nb 1.17 10.46 22.49", "Nb 2.16 3.15 22.83", "Nb 2.21 8.01 23.34", "Nb 0.12 0.70 24.15", "Nb 0.14 5.33 24.28", "Nb 0.36 10.09 25.47", "Nb 1.55 2.91 25.59", "Nb 1.48 7.57 25.76"]}, "notes_on_the_results": {"doubts": ["The grains are distorted even in their middles (an atom's neighbours lie up to 0.18 Å from their places), so the two boundaries interact. ", "Its other forms may differ from it only in their grains' thickness.", "In r²SCAN the cleaved cell is spin-polarised."]}, "run_times": ["search for the boundary's low forms, on the learned potential NEP89 (in LAMMPS) and the learned potential PET-MAD, 2 runs: 310 to 374 s each on 16 vCPUs (AMD EPYC).", "r²SCAN relaxation of the bulk, in our DFT code (1 atoms): 16 s on 16 vCPUs (AMD EPYC).", "r²SCAN relaxation of one form of the boundary, with single points of it and of the perfect crystal, in our DFT code, 4 runs (48 atoms): 171 to 669 s each on 16 vCPUs (AMD EPYC, Intel Xeon).", "r²SCAN single points of the bicrystal and the perfect crystal, in our DFT code, 2 runs (48 atoms): 621 to 704 s each on 16 vCPUs (Intel Xeon).", "search for the weakest cut, on the learned potential PET-MAD (48 atoms): 73 s on 16 vCPUs (AMD EPYC).", "r²SCAN relaxation and single point of the cleaved cell, in our DFT code, 3 runs (27 to 48 atoms): 801 to 1,581 s each on 16 vCPUs (AMD EPYC, Intel Xeon).", "PBEsol relaxation of the bulk, in our DFT code (1 atoms): 12 s on 16 vCPUs (AMD EPYC).", "PBEsol single points of the bicrystal and the perfect crystal, in our DFT code (48 atoms): 660 s on 16 vCPUs (Intel Xeon).", "PBEsol single point of the cleaved cell, in our DFT code (48 atoms): 392 s on 16 vCPUs (Intel Xeon).", "RPBE relaxation of the bulk, in our DFT code (1 atoms): 12 s on 16 vCPUs (AMD EPYC).", "RPBE single points of the bicrystal and the perfect crystal, in our DFT code (48 atoms): 360 s on 16 vCPUs (Intel Xeon).", "RPBE single point of the cleaved cell, in our DFT code (48 atoms): 245 s on 16 vCPUs (AMD EPYC).", "search for the perfect crystal's weakest flat cut, on the learned potential PET-MAD (27 atoms): 23 s on 8 vCPUs (AMD EPYC)."]}